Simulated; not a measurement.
{"formula": "RbTaOBr2Cl2", "space_group": "C2", "property": "spin–orbit splittings at the band edges", "method": {"name": "r²SCAN with spin–orbit coupling", "program": "dft", "known_error": "In our tests on 11 semiconductors with no atom heavier than tellurium, r²SCAN's split-off energies were typically 5% under the measured ones (in Carrier and Wei, arXiv:cond-mat/0403409), while its gaps are usually too narrow, and its spin splittings have had only one test against measurement (Sakano et al., arXiv:1205.3005)."}, "notes": ["The bands, and so the gap, were made self-consistent with spin–orbit coupling, with no atom moved.", "Coordinates of k are in the reciprocal axes of the conventional cell.", "The remaining notes are on the crystal's structure and ground state.", "The gap of a halide in r²SCAN+rVV10 is typically 25 to 35% too narrow, by our tests.", "With spin–orbit coupling a gap in r²SCAN+rVV10 is usually too narrow, so it needn't be nearer the real one than the gap without."], "caution": "Some of these results are doubtful; see the notes after them.", "values": {"r²SCAN_gap_without_the_coupling_eV": 2.62, "r²SCAN_gap_with_the_coupling_eV": 2.48, "valence_top_at": "near k = (0.08, 0, −0.04)", "conduction_bottom_at": "near k = (0.17, 0, 0.04)", "valence_spin_splitting_meV": 18, "valence_spin_splitting_coefficient_α_eV_Å": 0.22, "conduction_spin_splitting_meV": 18, "conduction_spin_splitting_coefficient_α_eV_Å": 0.1}, "structure": {"cell": {"a": 12.955, "b": 3.917, "c": 7.636, "beta": 104.92}, "sites": [["Rb", "2a", 0, 0, 0], ["Ta", "2b", 0, 0.4613, 0.5], ["O", "2b", 0, 0.9956, 0.5], ["Br", "4c", 0.1468, 0.5036, 0.3358], ["Cl", "4c", 0.1325, 0.5025, 0.7836]], "relaxed_in": "r²SCAN+rVV10", "starting_structure": "a calculated one from the Open Quantum Materials Database"}, "ground_state": {"method": "r²SCAN+rVV10", "program": "dft", "energy_above_hull_meV_per_atom": 23, "magnetic_order": "none"}, "notes_on_the_results": {"notes": ["Without the coupling, the valence edge at Γ has three levels within 584 meV. With it, the second pair of levels there lies 307 meV lower than the first, and the third 729 meV lower. The closest fit to one threefold level has a split-off energy of 362 meV. That doesn't count as a value, since levels so far apart may be unrelated, and fit by chance.", "Without the coupling, the conduction edge isn't a threefold level that lies clear of the other bands, so it gets no split-off energy.", "Spins at the valence edge: the band's two branches lie 18 meV apart. The edge lies 0.047 Å⁻¹ from Γ, where time reversal makes them meet, and 4.2 meV higher than the band there. Near Γ they part by 2αk, with a linear coefficient α of 0.22 eV Å roughly along [1 0 0] and next to nothing across it. The spins keep mostly to one axis, roughly along [1 0 −3]. Their component along it makes up 99% of their squared length, with each direction of k weighted by its splitting squared. Rashba's pattern makes up 42% of the spins' squared length, with the same weights.", "Spins at the conduction edge: the band's two branches lie 18 meV apart. The edge lies 0.099 Å⁻¹ from Γ, where time reversal makes them meet, and 3.7 meV lower than the band there. Near Γ they part by 2αk, with a linear coefficient α of 0.10 eV Å along [3 0 2] and next to nothing across it. The spins keep mostly to one axis, along [3 0 −2]. Their component along it makes up 97% of their squared length, with each direction of k weighted by its splitting squared. Rashba's pattern makes up 26% of the spins' squared length, with the same weights."]}, "run_times": {"this_property": ["r²SCAN single point, 2 runs (7 atoms): 9 s (60 k-points) and 19 s (225 k-points) on 4 vCPUs (Intel Xeon).", "r²SCAN single point with band energies, 2 runs (7 atoms, 60 k-points): 12 s (bands at 5 k-points) and 21 s (bands at 86 k-points) on 4 vCPUs (Intel Xeon).", "r²SCAN+SOC single point with band energies (7 atoms, 60 k-points, with a search for the band edges over many further k-points): 26 s on 16 vCPUs (Intel Xeon).", "Together these used 11 vCPU-minutes."]}}